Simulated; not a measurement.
{"formula": "Zn3AsP", "space_group": "P2_1/m", "property": "orbital make-up of the electronic states", "method": {"name": "r²SCAN, with Löwdin's projections of the states", "program": "our DFT code", "known_error": "In our tests on 61 crystals, our DFT code and VASP agreed within 0.05 eV on a centre and 1 point on a share nine times in ten, but another choice of orbitals often changes a share by 10 to 60% of itself, and typically moves a centre by 0.1 eV, or by 0.3 for an early metal's d and 0.7 for a metal's p."}, "notes": ["Our DFT code projects the states on free atoms' orbitals, made orthogonal by Löwdin's method, and our own script averages over energy, so counts and shares are approximate.", "A shell's centre is the mean energy of the middle 80% of its filled states, over all its element's atoms, and its marks are the means around their 10% and 90% points. Its count includes its share of the bonds, so a formally empty shell has one too.", "In our tests against measurement (in arXiv:1505.05245 and arXiv:2007.11150), r²SCAN put the d states of Zn and Cd 1.6 to 3.2 eV too high.", "Energies are from the valence-band top, and states are counted down to −17 eV. A shell may have gaps between its marks, so its centre is a mean and needn't be a level. Weight in a distant band can pull a mark far out, and the centre too.", "The shares of the highest filled and the lowest empty state are means over any states that are degenerate with them. Those within 0.3 eV can differ, since a flatter band nearby can outweigh that state."], "caution": "Some of these results are doubtful; see the notes after them.", "structure": {"cell": {"a": 5.61, "b": 4.101, "c": 8.419, "beta": 91.51}, "sites": [["Zn", "2e", 0.0048, 0.25, 0.3447], ["Zn", "2e", 0.4878, 0.25, 0.3478], ["Zn", "2e", 0.8139, 0.25, 0.006], ["As", "2e", 0.2522, 0.25, 0.606], ["P", "2e", 0.2457, 0.25, 0.1109]], "relaxed_in": "r²SCAN", "starting_structure": "a calculated one from the Alexandria database"}, "values": {"filled_shells": {"Zn 3d": {"electrons_per_atom": 10.0, "centre_eV": -7.66, "lower_mark_eV": -8.1, "upper_mark_eV": -7.2}, "As 4s": {"electrons_per_atom": 1.8, "centre_eV": -11.11, "lower_mark_eV": -12.3, "upper_mark_eV": -5.4}, "As 4p": {"electrons_per_atom": 4.7, "centre_eV": -3.0, "lower_mark_eV": -6.7, "upper_mark_eV": -0.9}, "P 3p": {"electrons_per_atom": 4.6, "centre_eV": -3.4, "lower_mark_eV": -7.0, "upper_mark_eV": -1.2}}, "shares_within_0.3_eV_of_the_valence_band_top_percent": {"As 4p": 51, "P 3p": 33, "Zn 3d": 5, "As 4s": 1, "the rest": 10}, "shares_within_0.3_eV_of_the_conduction_band_bottom_percent": {"P 3p": 19, "As 4p": 7, "As 4s": 2, "Zn 3d": 2, "the rest": 70}, "shares_of_the_highest_filled_state_percent": {"As 4p": 40, "P 3p": 36, "Zn 3d": 5, "As 4s": 1, "the rest": 17}, "shares_of_the_lowest_empty_state_percent": {"P 3p": 13, "As 4s": 5, "Zn 3d": 2, "As 4p": 1, "the rest": 79}}, "ground_state": {"method": "r²SCAN", "program": "our DFT code", "energy_above_hull_meV_per_atom": 86, "magnetic_order": "none"}, "notes_on_the_results": {"notes": ["The rest of the states lies in shells that aren't named, such as most elements' outer s, or in no orbital, as between the atoms. At the conduction-band bottom it is so large that the named shells are a poor description. Most metals' empty p shells aren't projected on, so their neighbours' counts and shares take in part of that weight.", "The remaining notes are on the crystal's structure and ground state.", "In r²SCAN, a gap as narrow as this crystal's is often half the real one, or less."]}, "run_times": {"this_property": ["Our DFT code, r²SCAN single point with density of states (10 atoms, 140 k-points, 980-point k-mesh for the density of states): 18 s on 16 vCPUs (AMD EPYC)."]}}